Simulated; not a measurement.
{"formula": "Sr6GaSi2", "space_group": "Immm", "property": "magnetic ground state among collinear orders", "method": {"name": "r²SCAN", "program": "dft", "known_error": "On metals with no moment on V to Ni or in an f shell in our tests, it told rightly whether a magnet has a net moment or is an antiferromagnet in 4 of 7, gave moments to 7 of 18 that have no magnetic order, and made weak magnets' moments several times too large."}, "notes": ["The moments are spins alone, and a site's is that within a sphere whose radius is about 0.4 of its atom's shortest bond.", "A label such as Sr1 counts that element's sites, in the structure's order.", "The polarisation is averaged over about 0.1 eV.", "r²SCAN can give a metal moments that are too large, or that the real one lacks, and can choose the wrong order."], "caution": "Some of these results are doubtful; see the notes after them.", "values": {"magnetic_order": "ferromagnetic", "kind_of_order_is_decided_in_this_method": true, "net_moment_μB_per_formula_unit": 1.61, "magnetisation_T": 0.058, "site_moments_μB": {"Sr1": 0.07, "Sr2": 0.04, "Sr3": 0.05, "Ga1": 0.1, "Ga2": 0.18, "Si1": 0.03}, "spin_polarisation_at_fermi_level_percent": 59, "list_of_orders": [{"order": "parallel spins", "energy_meV_per_magnetic_atom": 0}, {"order": "no moments", "energy_meV_per_magnetic_atom": 195}]}, "structure": {"cell": {"a": 10.53, "b": 10.798, "c": 11.316}, "sites": [["Sr", "8l", 0, 0.1888, 0.2486], ["Sr", "8m", 0.3201, 0, 0.3355], ["Sr", "8n", 0.2719, 0.1752, 0], ["Ga", "2a", 0, 0, 0], ["Ga", "2c", 0.5, 0.5, 0], ["Si", "4g", 0, 0.327, 0], ["Si", "4j", 0.5, 0, 0.1063]], "relaxed_in": "r²SCAN", "starting_structure": "a calculated one from the Alexandria database"}, "ground_state": {"method": "r²SCAN", "program": "dft", "energy_above_hull_meV_per_atom": 79}, "notes_on_the_results": {"notes": ["By their coarse meshes of k-points, the list's energies can be several meV off.", "This is the lowest state found from four collinear starts. The list's distances and energies, per Ga, are from rougher runs with fewer k-points, on the structure relaxed from parallel spins. With the two compared states relaxed and with the full k-points, the best other state lies 157 meV per Ga higher. Most of the moment lies outside the spheres of the atoms that count as magnetic, so these energies aren't couplings between those atoms' spins."]}}